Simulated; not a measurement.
{"material": "Ce(001) on B-ended HfB₂(0001) (aluminium diboride structure)", "family": "metal films on borides", "design": {"metal": "Ce(001)", "substrate": "HfB2(0001):B"}, "method": "The DFT code. r²SCAN+rVV10 with PAW at 450 eV, with spin where the film is Fe, Co, Ni or Cr. A film of four planes (six for Ga, Sb and Bi) is strained to share a cell with the ceramic's slab, usually of up to 140 atoms. PET-MAD picks the best of 16 placings, and DFT relaxes the ceramic's upper half and the film's two nearest planes, with the rest of the film rigid. Each material's crystal and surface energy were calculated once beforehand, and aren't among a design's timed runs.", "check_against_measurements": {"summary": "The work of adhesion was compared with published wetting, mostly read at second hand (Samsonov 1973, Passerone 2006 and 2007, and others). Nearly all is of liquid drops, whose works were divided by 0.78, the median ratio of the liquids' measured tensions to the calculated surface energies. On 18 pairs, changes were 1.21 J/m² off, against 1.36 for predicting none. All 18 were calculated to wet fully, though 13 were measured at over 90°, perhaps on oxidised faces. Each value is then twice the metal's surface energy, whatever the substrate. With one disputed pair, Cu on TiB₂, the method is no better than predicting no change. The height is unchecked. Those pairs are all on TiB₂, ZrB₂ and HfB₂, so the other borides are unchecked, as are films of Sb, Bi and compounds.", "properties": {"work of adhesion": {"bar": "missed, with an error in a change of 1.21 J/m² where at most 0.45 was allowed, and 55% of signs right where 80% were needed", "least_change_taken_as_resolved": "1.3 J/m²"}}}, "no_result": "A structure did not settle.", "run_times": ["search of a film's placings with PET-MAD (170 atoms): 174 s on 16 vCPUs (AMD EPYC).", "r²SCAN+rVV10 relaxation of a slab, 8 runs (44 to 170 atoms): 3,605 to 10,153 s each on 16 vCPUs (AMD EPYC).", "r²SCAN+rVV10 relaxation of a slab (126 atoms): 129 s on 16 vCPUs (AMD EPYC)."]}